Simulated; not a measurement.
{"formula": "InNpVCl6", "space_group": "P-31c", "property": "orbital make-up of the electronic states", "method": {"name": "r²SCAN+U (U = 1 eV on Np and 1 eV on V), with Löwdin's projections of the states", "program": "dft", "known_error": "We haven't tested it with a U on an f shell, and without a U another choice of orbitals often changes a share by 10 to 60% of itself, and typically moves a centre by 0.1 eV, or by 0.3 for an early metal's d and 0.7 for a metal's p."}, "notes": ["The DFT code projects the states on free atoms' orbitals, made orthogonal by Löwdin's method, and our own script averages over energy, so counts and shares are approximate.", "A shell's centre is the mean energy of the middle 80% of its filled states, over all its element's atoms, and its marks are the means around their 10% and 90% points. Its count includes its share of the bonds, so a formally empty shell has one too.", "Energies are from the valence-band top, and states are counted down to −12 eV, or −17 for In 5s, In 5p, Np 6d, V 3d and Cl 3p. A shell may have gaps between its marks, so its centre is a mean and needn't be a level. Weight in a distant band can pull a mark far out, and the centre too.", "The U lowers the filled states of the shell that it acts on and raises the empty ones, so these figures depend on its size.", "In reality the 5f states of Np are much changed by spin–orbit coupling and by correlation, which are left out, so their figures are only a rough guide.", "The shares of the highest filled and the lowest empty state are means over any states that are degenerate with them. Those within 0.3 eV can differ, since a flatter band nearby can outweigh that state.", "The rest of the states lies in shells that aren't named, such as most elements' outer s, or in no orbital, as between the atoms. Most metals' empty p shells aren't projected on, so their neighbours' counts and shares take in part of that weight.", "The d shell of Np is wide enough to take in part of the neighbours' states, so its weight in the filled states can be too high.", "These states are calculated without spin–orbit coupling, which would split In 5p.", "The remaining notes are on the crystal's structure and ground state.", "The ground state's moments on neptunium are the spins alone, without the orbital moments that spin–orbit coupling brings. The real moments on neptunium, and their order, may be quite different, or they may vanish.", "In our tests on five chlorides and bromides, the gap in r²SCAN with a U was up to 1.5 eV too narrow.", "r²SCAN+U can choose the wrong magnetic order, or give one to a crystal that really has none."], "caution": "The crystal's structure or ground state is in some doubt; see the notes after the results.", "structure": {"cell": {"a": 6.864, "c": 13.742}, "sites": [["In", "2b", 0, 0, 0], ["Np", "2c", "1/3", "2/3", 0.25], ["V", "2d", "2/3", "1/3", 0.25], ["Cl", "12i", 0.028, 0.3774, 0.6435]], "relaxed_in": "r²SCAN+U (U = 1 eV on Np and 1 eV on V)", "starting_structure": "a calculated one from the Alexandria database"}, "values": {"filled_shells": {"In 5s": {"electrons_per_atom": 2.0, "centre_eV": -2.53, "lower_mark_eV": -5.1, "upper_mark_eV": -1.1}, "In 5p": {"electrons_per_atom": 0.6, "centre_eV": null, "lower_mark_eV": null, "upper_mark_eV": -2.6}, "Np 6d": {"electrons_per_atom": 1.6, "centre_eV": null, "lower_mark_eV": null, "upper_mark_eV": -2.8}, "Np 5f": {"electrons_per_atom": 4.2, "centre_eV": -0.46, "lower_mark_eV": -2.1, "upper_mark_eV": -0.3}, "V 3d": {"electrons_per_atom": 3.6, "centre_eV": -0.81, "lower_mark_eV": -4.0, "upper_mark_eV": 0.0}, "Cl 3p": {"electrons_per_atom": 5.4, "centre_eV": -3.46, "lower_mark_eV": -4.6, "upper_mark_eV": -2.5}}, "shares_within_0.3_eV_of_the_valence_band_top_percent": {"V 3d": 62, "Np 5f": 23, "Cl 3p": 12, "In 5s": 1, "In 5p": 1, "the rest": 1}, "shares_within_0.3_eV_of_the_conduction_band_bottom_percent": {"Np 5f": 94, "Cl 3p": 2, "V 3d": 1, "In 5p": 1, "the rest": 1}, "shares_of_the_highest_filled_state_percent": {"V 3d": 79, "Cl 3p": 12, "In 5s": 5, "Np 5f": 2, "Np 6d": 1, "In 5p": 1, "the rest": 1}, "shares_of_the_lowest_empty_state_percent": {"Np 5f": 95, "V 3d": 2, "Cl 3p": 1, "Np 6d": 1, "the rest": 1}}, "ground_state": {"method": "r²SCAN+U", "program": "dft", "energy_above_hull_meV_per_atom": 60, "magnetic_order": "antiferromagnetic", "kind_of_order_is_decided_in_this_method": false}, "notes_on_the_results": {"notes": ["Part of In 5p lies far down, among the s bands, which pull its lower mark down to −15.5 eV, and can pull its centre too, which comes out at −5.81 eV, so neither is given as a value.", "Part of Np 6d lies far down, among the s bands, which pull its lower mark down to −15.6 eV, and can pull its centre too, which comes out at −5.96 eV, so neither is given as a value.", "The remaining notes are on the crystal's structure and ground state.", "The magnetic order is undecided, since the lowest states are too close to rank with confidence.", "The gap depends on the order: in r²SCAN+U and on the same k-points, another state, with a net moment of 1.0 μB per formula unit, has a gap that is 0.10 eV narrower.", "The electrons with a U may settle in several states, and this is the lowest that a search found in this cell."]}, "run_times": {"this_property": ["r²SCAN+U single point with density of states (18 atoms, 75 k-points, 400-point k-mesh for the density of states, spin-polarised): 3.5 min on 16 vCPUs (Intel Xeon)."]}}